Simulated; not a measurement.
{"formula": "FePd3Cu2", "space_group": "Cmmm", "property": "magnetocrystalline anisotropy and orbital moments", "method": {"name": "r²SCAN with spin–orbit coupling, in the projected form, by second variation, summed by tetrahedra", "program": "dft", "known_error": "On 20 ferromagnetic metals in our tests, given their measured structures and orders, it had the measured easy direction for 16 and the anisotropy constant within a factor of two for 10, but another order can reverse its sign. r²SCAN has no unique form for spins that can tilt. On 60 random magnets with small cells, in the DFT code but with smearing, older PAW data and coarser k-meshes, the spin–orbit part in its multicollinear form, which we trust less, differed from the projected form's by a median of 21%, and had the other sign for 6. In the projected form, second variation came within 10% of self-consistent runs for 56 of the 58 of those that had both."}, "notes": ["The anisotropy field is 2K/M, the magnetic hardness is √(K/μ₀M²), and the bound on the energy product is for a coercivity as large as that field.", "The anisotropy is for 0 K, and includes the dipolar energy. We haven't tested the orbital moments against measurements.", "An element's sites are numbered as they come in the structure.", "The remaining notes are on the crystal's structure and ground state.", "r²SCAN puts the magnetic metals Cr, Fe and Co too low in energy beside many of their compounds, so one that has been made can seem unstable, most of all where that element is among its competing phases.", "r²SCAN can give a metal moments that are too large, or that the real one lacks, and can choose the wrong order."], "structure": {"cell": {"a": 4.27, "b": 12.807, "c": 5.897}, "sites": [["Fe", "4i", 0, 0.1626, 0], ["Pd", "4k", 0, 0, 0.2529], ["Pd", "8n", 0, 0.3317, 0.2474], ["Cu", "2b", 0.5, 0, 0], ["Cu", "2c", 0.5, 0, 0.5], ["Cu", "4j", 0, 0.1671, 0.5]], "relaxed_in": "r²SCAN", "starting_structure": "a guess, made by putting other elements into another crystal's structure, and relaxing or resizing it with learned potentials"}, "values": {"anisotropy_constant_MJ_per_m3": 0.15, "anisotropy_energy_meV_per_magnetic_atom": 0.076, "easy_axis": "c", "hard_axis": "b", "direction_is_clear_of_the_k_point_error": true, "anisotropy_field_T": 0.65, "magnetic_hardness_parameter": 0.74, "bound_on_the_energy_product_kJ_per_m3": 68, "spin_magnetisation_T": 0.59, "orbital_moments_μB": {"spins along c": {"Fe": 0.056, "Pd1": 0.021, "Pd2": 0.025, "Cu1": 0.002}, "spins along a": {"Fe": 0.046, "Pd1": 0.024, "Pd2": 0.023, "Cu1": 0.004}}}, "ground_state": {"method": "r²SCAN", "program": "dft", "energy_above_hull_meV_per_atom": 6, "magnetic_order": "ferromagnetic"}, "notes_on_the_results": {"notes": ["Spin–orbit coupling is added to the collinear state by second variation. In r²SCAN the spin moments within atomic spheres are Fe 3.47, Pd1 0.19, Pd2 0.22, Cu3 0.03 μB.", "The easiest direction is c. Spins along a cost 0.076 meV per magnetic atom more, and along b, the hardest, 0.207. The barrier between the first two is K = 0.151 MJ/m³, to within about 0.026 from the k-points and how they are summed.", "In meV per magnetic atom, the energy along a less that along c is made of +0.104 from spin–orbit coupling in second variation with smearing, +0.014 from removing the smearing and −0.043 from the dipolar fields between the atoms (without a sample's shape). Half the change in each element's spin–orbit energy is Fe +0.228, Pd −0.096, Cu −0.023. That splits what two elements cause together equally between them, and would add up to the first part if second order were exact.", "Orbital moments are means over a site's atoms, projected on orthogonalised (Löwdin) atomic orbitals, in second variation, and positive where parallel to the atom's spin.", "The dipolar part is summed over the spin density of the run without spin–orbit coupling. It leaves out each atom's field on itself, taking an atom to be all the points that lie nearest to it. With touching spheres as the atoms, it would be −0.042 meV per magnetic atom, in place of −0.043.", "In its projected form, r²SCAN sees the spin density only along the direction that is being tested, so a tilt of the spins away from that direction has no exchange field.", "The finest k-mesh has 2,400 points. The directions' energies are summed on it by tetrahedra, which have no smearing but converge more slowly with the k-mesh. The density, the spin and orbital moments and the elements' shares have a Gaussian smearing of 0.1 eV. The PAW data and the cutoff, of 561 eV, are the defaults of the DFT code."]}, "run_times": {"this_property": ["r²SCAN single point (12 atoms, 300 k-points, spin-polarised): 30 s on 8 vCPUs (Intel Xeon).", "NumPy and SciPy, dipolar sum over the spin density: 5 s on 8 vCPUs (Intel Xeon).", "r²SCAN single point with force-theorem magnetic anisotropy, continued from the converged state (12 atoms, 300 k-points, 2,400-point k-mesh for the non-self-consistent bands, spin-polarised): 4.6 min on 8 vCPUs (Intel Xeon).", "Together these used 41 vCPU-minutes."]}}